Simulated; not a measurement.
{"formula": "Ag5(AsO4)F2", "space_group": "Amm2", "property": "Bader charges", "method": {"name": "r²SCAN, with Bader's analysis of the density", "program": "our DFT code", "known_error": "In our tests on over 100 crystals, our DFT code's and VASP's mean charges of an element differed by 0.01 e in the median, and by about 0.3 e at most, in perchlorates, where our DFT code's match a calculation with all the electrons."}, "notes": ["A Bader charge is not an oxidation state: in a salt it's usually smaller, and in an alloy it also counts how the atoms share the space.", "Our own script averages the atoms' charges, and gives any maximum of the density on a bond between two like atoms of a non-metal or metalloid to those atoms.", "The remaining notes are on the crystal's structure and ground state.", "r²SCAN puts Cu's and Ag's filled d levels too high, so such a compound's gap is typically 0.8 to 1.5 eV too narrow, and can close."], "structure": {"cell": {"a": 6.999, "b": 8.876, "c": 5.589}, "sites": [["Ag", "2a", 0, 0, 0], ["Ag", "8f", 0.2524, 0.1676, 0.3994], ["As", "2b", 0.5, 0, 0.8868], ["O", "4c", 0.3073, 0, 0.0715], ["O", "4e", 0.5, 0.1576, 0.7152], ["F", "4d", 0, 0.1876, 0.6691]], "relaxed_in": "r²SCAN", "starting_structure": "a calculated one from the Alexandria database"}, "values": {"mean_charges_e": {"Ag": 0.7, "As": 2.78, "O": -1.19, "F": -0.75}, "mean_basin_volumes_Å3": {"Ag": 18.1, "As": 7.8, "O": 12.7, "F": 12.3}}, "ground_state": {"method": "r²SCAN", "program": "our DFT code", "energy_above_hull_meV_per_atom": 24, "magnetic_order": "none"}, "run_times": {"this_property": ["Our DFT code, r²SCAN single point with Bader charges (12 atoms, 480 k-points): 44 s on 4 vCPUs (AMD EPYC)."]}}